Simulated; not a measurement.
{"formula": "Sr3RhTi2O9", "space_group": "P-3m1", "property": "electric field gradients and quadrupole couplings", "method": {"name": "r²SCAN", "program": "dft", "known_error": "In our tests on 74 crystals, none a known magnet or with a U, 83 quadrupole couplings lay typically 10% from the measured ones, but small ones can be far off, and in four salts with nearly degenerate d orbitals Fe's Mössbauer splittings were mostly 1.6 to 3 times too large."}, "notes": ["The gradients are for atoms at rest. Vzz is the tensor's principal value of largest size. A coupling is the size of eQVzz/h, for the isotope's tabulated quadrupole moment Q (Stone, IAEA, INDC(NDS)-0833, 2021). A site's number counts its element's sites in the structure's order.", "The gradients are those of the magnetic state, whose order, uneven filling of the orbitals or slight distortion can give a site a gradient or an asymmetry that the structure's symmetry forbids. Where it makes a site's atoms differ, the largest is given. An NQR line leaves out the hyperfine field of that order, which would split it.", "The remaining notes are on the crystal's structure and ground state.", "Without a U, r²SCAN can turn an insulating oxide or halide with moments into a metal.", "r²SCAN can give a metal moments that are too large, or that the real one lacks, and can choose the wrong order."], "caution": "Some of these results are doubtful; see the notes after them.", "structure": {"cell": {"a": 5.525, "c": 6.774}, "sites": [["Sr", "1a", 0, 0, 0], ["Sr", "2d", "1/3", "2/3", 0.3341], ["Rh", "1b", 0, 0, 0.5], ["Ti", "2d", "1/3", "2/3", 0.8336], ["O", "3e", 0.5, 0, 0], ["O", "6i", 0.1678, 0.8322, 0.6684]], "relaxed_in": "r²SCAN", "starting_structure": "a calculated one from the Alexandria database"}, "values": {"sites": {"Sr1": {"Vzz_1e21_V_per_m2": 0.76, "asymmetry": 0.0, "isotope": "87Sr", "quadrupole_coupling_size_MHz": 5.59, "highest_NQR_line_MHz": 0.932}, "Sr2": {"Vzz_1e21_V_per_m2": -0.31, "asymmetry": 0.0, "isotope": "87Sr", "quadrupole_coupling_size_MHz": 2.31, "highest_NQR_line_MHz": 0.384}, "Rh": {"Vzz_1e21_V_per_m2": null}, "Ti": {"Vzz_1e21_V_per_m2": 0.01}, "O1": {"Vzz_1e21_V_per_m2": 2.15, "asymmetry": 0.0, "isotope": "17O", "quadrupole_coupling_size_MHz": 1.33, "highest_NQR_line_MHz": 0.4}, "O2": {"Vzz_1e21_V_per_m2": 7.93, "asymmetry": 0.0, "isotope": "17O", "quadrupole_coupling_size_MHz": 4.91, "highest_NQR_line_MHz": 1.47}}}, "ground_state": {"method": "r²SCAN", "program": "dft", "energy_above_hull_meV_per_atom": 0, "magnetic_order": "ferromagnetic"}, "notes_on_the_results": {"notes": ["In 10²¹ V/m², Vzz comes out as +0.18 (asymmetry 0.00) at Rh. That isn't given as a value, since it changes much with the k-points.", "At Sr1, Sr2, O1 and O2, a coarser mesh of k-points may change the gradient by up to a quarter, or by 0.04 × 10²¹ V/m² where it is small.", "At Ti the asymmetry comes out as 0.00, with Vzz along c, and 49Ti's coupling and highest NQR line as 0.053 and 0.011 MHz. Only Vzz is given as a value, and it shows only that the gradient is near zero, since in a metal so small a one may be mostly the k-mesh's noise.", "The remaining notes are on the crystal's structure and ground state.", "The Rh ions lie on a symmetry axis and, by a rough count from the net moment, may have their d level partly filled. Uniform strains that split it led to no clearly lower state, but no run started from a Jahn–Teller distortion that alternates from ion to ion. So r²SCAN could have missed a gap that needs such a distortion, or an order of the orbitals or charges.", "The ground state's Fermi level lies about 0.2 eV below a gap of about 1.8 eV, with 1 hole between them for every 15 atoms.", "The ground state leaves out spin–orbit coupling, which is strong on Rh, and can change or remove the moments, and with them the order and any gap."]}, "run_times": {"this_property": ["r²SCAN single point with electric field gradients, 2 runs (15 atoms, spin-polarised): 22 s (486 k-points) and 45 s (1,152 k-points) on 16 vCPUs (AMD EPYC)."]}}